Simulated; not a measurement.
{"formula": "Nb4FeRu5", "space_group": "C2/m", "property": "magnetocrystalline anisotropy and orbital moments", "method": {"name": "r²SCAN with spin–orbit coupling, in the projected form, by second variation, summed by tetrahedra", "program": "dft", "known_error": "On 20 ferromagnetic metals in our tests, given their measured structures and orders, it had the measured easy direction for 16 and the anisotropy constant within a factor of two for 10, but another order can reverse its sign. r²SCAN has no unique form for spins that can tilt. On 60 random magnets with small cells, in the DFT code but with smearing, older PAW data and coarser k-meshes, the spin–orbit part in its multicollinear form, which we trust less, differed from the projected form's by a median of 21%, and had the other sign for 6. In the projected form, second variation came within 10% of self-consistent runs for 56 of the 58 of those that had both."}, "notes": ["The anisotropy is for 0 K, and includes the dipolar energy. We haven't tested the orbital moments against measurements.", "An element's sites are numbered as they come in the structure.", "The remaining notes are on the crystal's structure and ground state.", "r²SCAN puts the magnetic metals Cr, Fe and Co too low in energy beside many of their compounds, so one that has been made can seem unstable, most of all where that element is among its competing phases.", "r²SCAN can give a metal moments that are too large, or that the real one lacks, and can choose the wrong order."], "structure": {"cell": {"a": 14.391, "b": 4.284, "c": 5.337, "beta": 112.36}, "sites": [["Nb", "4i", 0.1955, 0, 0.1253], ["Nb", "4i", 0.4193, 0, 0.6629], ["Fe", "2a", 0, 0, 0], ["Ru", "2c", 0, 0, 0.5], ["Ru", "4i", 0.2025, 0, 0.6146], ["Ru", "4i", 0.3829, 0, 0.1394]], "relaxed_in": "r²SCAN", "starting_structure": "a calculated one from the Alexandria database"}, "values": {"anisotropy_constant_MJ_per_m3": 0.21, "anisotropy_energy_meV_per_magnetic_atom": 0.2, "easy_axis": "b", "direction_is_clear_of_the_k_point_error": true, "spin_magnetisation_T": 0.15, "orbital_moments_μB": {"spins along b": {"Nb1": -0.003, "Nb2": -0.002, "Fe": 0.053, "Ru1": 0.004, "Ru2": 0.003}, "spins along [0.56 0 1]": {"Nb1": -0.001, "Nb2": -0.005, "Fe": 0.044, "Ru1": 0.008, "Ru2": 0.0}}}, "ground_state": {"method": "r²SCAN", "program": "dft", "energy_above_hull_meV_per_atom": 52, "magnetic_order": "ferromagnetic"}, "notes_on_the_results": {"notes": ["Spin–orbit coupling is added to the collinear state by second variation. In r²SCAN the spin moments within atomic spheres are Nb1 −0.07, Nb2 −0.13, Fe 2.31, Ru1 0.19, Ru2 0.04, Ru3 0.03 μB.", "The easiest direction is b. Spins along [0.56 0 1] cost 0.195 meV per magnetic atom more, and along [−0.14 0 1], the hardest, 0.200. The barrier between the first two is K = 0.206 MJ/m³, to within about 0.013 from the k-points and how they are summed.", "In meV per magnetic atom, the energy along [0.56 0 1] less that along b is made of +0.198 from spin–orbit coupling in second variation with smearing, −0.007 from removing the smearing and +0.004 from the dipolar fields between the atoms (without a sample's shape). Half the change in each element's spin–orbit energy is Nb +0.053, Fe +0.049, Ru +0.099. That splits what two elements cause together equally between them, and would add up to the first part if second order were exact.", "Orbital moments are means over a site's atoms, projected on orthogonalised (Löwdin) atomic orbitals, in second variation, and positive where parallel to the atom's spin.", "The anisotropy field 2|K|/M would be 3.51 T and the hardness 3.45, but no field, magnetic hardness or energy product is given as a value where μ₀M is under 0.2 T.", "The dipolar part is summed over the spin density of the run without spin–orbit coupling. It leaves out each atom's field on itself, taking an atom to be all the points that lie nearest to it.", "In its projected form, r²SCAN sees the spin density only along the direction that is being tested, so a tilt of the spins away from that direction has no exchange field.", "The finest k-mesh has 1,944 points. The directions' energies are summed on it by tetrahedra, which have no smearing but converge more slowly with the k-mesh. The density, the spin and orbital moments and the elements' shares have a Gaussian smearing of 0.1 eV. The PAW data and the cutoff, of 561 eV, are the defaults of the DFT code."]}, "run_times": {"this_property": ["r²SCAN single point (10 atoms, 243 k-points, spin-polarised): 29 s on 4 vCPUs (Intel Xeon).", "NumPy and SciPy, dipolar sum over the spin density: 4 s on 4 vCPUs (Intel Xeon).", "r²SCAN single point with force-theorem magnetic anisotropy, continued from the converged state (10 atoms, 243 k-points, 1,944-point k-mesh for the non-self-consistent bands, spin-polarised): 5.8 min on 4 vCPUs (Intel Xeon).", "Together these used 26 vCPU-minutes."]}}